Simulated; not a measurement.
{"material": "amorphous Si₆₂Al₁₉Ba₁₀Y₉ oxynitride with 47% N", "family": "silicate glasses and oxynitrides", "design": {"base": "Si", "second": "Ba", "second_percent": 10, "third": "Al", "third_percent": 19, "fourth": "Y", "fourth_percent": 9, "nitrogen": 47}, "nominal_atomic_percent": {"Al": 7.83, "Ba": 4.12, "N": 27.62, "O": 31.15, "Si": 25.57, "Y": 3.71}, "method": "One cell of this glass, which learned potentials quenched from the melt and DFT then relaxed. One cell's values scatter about the glass's. Springs kept the hot anions from pairing. So fast a quench leaves more disorder than a real glass has, and the composition may really crystallise or unmix. VASP then calculated the cells in r²SCAN+rVV10 at one k-point, without spin. A cell counts as relaxed if no force is over 0.15 eV/Å. A learned potential proposes how the ions follow a strain or a field, and directions in which it slides are pinned. That can leave one cell's modulus a fifth too high. The moduli are Voigt's averages, an upper bound. Neighbours are counted within 1.32 times the cation's usual distance to its three nearest anions, and their means are over the cations. The mean bond length averages each kind of bond's median. The formation energy is from the elements' crystals and molecules, whose runs had their own cutoff and k-meshes, with no correction. The electrons' responses are plain r²SCAN's. The spectrum is of independent electrons on a finer mesh, with the empty bands raised by HSE06's shift. Tauc's line is fitted where α is 30,000 to 200,000 per cm, and no gap is given where it ends well below the cells' lowest transitions. The index is at 633 nm, from ε∞ in a finite field, with that spectrum's dispersion.", "check_against_measurements": {"summary": "Against measurements on dense films and bulk glasses of oxides and oxynitrides, this method's mean error, and its root-mean-square error in a change, were: density 1% low and 5% (45 cases); Young's modulus 18% low and 21% (29 cases); index 1% high and 3% (34 cases); dielectric constant κ 3% low and 37% (76 cases); Tauc gap 13% low and 23% (31 cases, and 1 with no value). Over amorphous materials of all sorts, they were 1% high and 2% for 50 bond lengths, and 1% high and 13% for 53 coordination numbers. No formation energy or thermal conductivity was compared.", "properties": {"density": {"bar": "met", "least_change_taken_as_resolved": "12%"}, "Young's modulus": {"bar": "missed, with an error in a change of 21% (23% among films), against a bar of 11% and 64% for predicting no change", "least_change_taken_as_resolved": "26%"}, "refractive index": {"bar": "missed, with an error in a change of 4.1% among films, against a bar of 3.5% and 19% for predicting no change", "least_change_taken_as_resolved": "7%"}, "dielectric constant κ": {"bar": "missed, with an error in a change of 37% (45% among films), against a bar of 15% and 90% for predicting no change", "least_change_taken_as_resolved": "57%"}, "Tauc gap": {"bar": "missed, with an error in a change of 23%, against a bar of 9% and 39% for predicting no change", "least_change_taken_as_resolved": "26%"}, "mean bond length": {"bar": "missed, with an error in a change of 2.7% among films, against a bar of 2% and 22% for predicting no change", "least_change_taken_as_resolved": "4%"}, "mean coordination number": {"bar": "missed, with an error in a change of 13% (15% among films), against a bar of 10% and 69% for predicting no change", "least_change_taken_as_resolved": "17%"}}}, "atoms_in_the_cell": {"Al": 8, "Ba": 4, "N": 28, "O": 32, "Si": 26, "Y": 4}, "density_g_per_cm3": 3.475, "youngs_modulus_gpa": 136.48, "mean_coordination": 4.69, "mean_bond_length_angstrom": 2.006, "formation_energy_ev_per_atom": -2.2, "static_dielectric_constant": 9.099, "refractive_index": 1.84, "tauc_gap_ev": 4.936, "bulk_modulus_gpa": 93.734, "shear_modulus_gpa": 54.274, "electronic_dielectric_constant": 3.306, "hse06_gap_between_levels_at_gamma_ev": 4.405, "failures": [], "structure_from_the_learned_potential": {"cubic_cell_side_angstrom": 11.002, "positions_angstrom": {"Al": [[2.113, 10.515, 7.334], [7.866, 1.989, 6.35], [4.22, 2.254, 10.078], [5.425, 10.755, 3.836], [0.364, 5.6, 10.231], [7.246, 9.28, 8.989], [0.328, 10.849, 2.743], [10.074, 9.306, 4.568]], "Ba": [[5.485, 3.738, 4.395], [4.336, 7.099, 8.639], [8.258, 4.955, 8.549], [0.292, 2.2, 5.04]], "N": [[9.178, 5.643, 2.867], [0.697, 9.026, 3.515], [4.188, 0.862, 4.757], [4.642, 6.628, 5.909], [8.855, 9.057, 0.057], [10.474, 8.601, 6.26], [5.847, 9.508, 7.831], [1.948, 7.41, 5.501], [1.907, 6.662, 10.202], [0.471, 6.803, 1.646], [5.766, 9.231, 4.93], [8.489, 8.049, 8.462], [1.791, 10.411, 5.545], [1.934, 0.786, 2.997], [4.644, 0.594, 2.058], [2.753, 5.236, 1.488], [6.406, 0.744, 6.324], [0.639, 4.37, 3.233], [6.88, 6.487, 4.054], [0.289, 9.939, 1.082], [6.999, 0.648, 3.315], [2.767, 2.152, 0.352], [3.392, 3.141, 2.608], [9.936, 0.009, 3.951], [10.097, 0.866, 10.244], [2.445, 4.892, 6.876], [4.818, 3.777, 10.942], [7.146, 7.603, 1.753]], "O": [[7.579, 4.563, 0.091], [7.424, 3.709, 6.386], [3.861, 0.169, 7.382], [10.723, 4.525, 0.611], [9.918, 6.539, 10.061], [8.583, 6.615, 6.286], [3.277, 9.506, 3.798], [10.729, 9.168, 9.609], [4.343, 2.719, 6.636], [6.865, 10.509, 0.964], [3.096, 5.129, 4.287], [8.641, 2.244, 4.734], [10.611, 4.416, 6.393], [0.475, 6.548, 7.669], [8.222, 2.547, 9.541], [0.463, 4.326, 8.919], [3.208, 3.116, 8.921], [7.874, 10.878, 9.087], [9.015, 8.327, 3.631], [4.709, 7.298, 3.177], [1.873, 8.765, 7.779], [6.378, 8.514, 10.34], [5.101, 0.887, 9.503], [8.069, 9.403, 6.229], [5.839, 5.02, 1.995], [9.192, 1.478, 7.437], [1.693, 2.273, 7.166], [2.365, 8.256, 1.302], [3.868, 9.521, 9.55], [1.657, 0.087, 8.914], [6.728, 2.399, 1.227], [9.324, 1.781, 2.24]], "Si": [[0.875, 7.863, 6.812], [6.001, 6.574, 2.512], [6.522, 9.95, 6.305], [4.747, 1.135, 6.298], [7.243, 8.93, 0.648], [1.992, 8.881, 4.616], [10.126, 10.245, 10.835], [8.657, 1.06, 3.536], [2.055, 6.643, 0.861], [9.498, 8.05, 9.793], [8.825, 1.142, 9.012], [3.078, 6.074, 5.631], [2.796, 0.052, 4.296], [6.296, 0.832, 1.759], [0.777, 8.451, 1.933], [4.776, 10.522, 8.7], [0.738, 4.967, 7.39], [10.701, 5.331, 2.183], [2.95, 3.275, 7.333], [2.284, 4.47, 3.021], [3.183, 1.501, 2.005], [3.444, 3.752, 0.963], [5.488, 7.521, 4.711], [8.262, 7.074, 3.055], [8.927, 8.101, 6.821], [6.267, 3.979, 0.749]], "Y": [[8.858, 4.897, 5.08], [9.064, 2.911, 0.517], [1.879, 9.136, 10.133], [1.145, 2.018, 9.478]]}}, "structure_relaxed_by_dft": {"cubic_cell_side_angstrom": 10.96, "positions_angstrom": {"Al": [[2.105, 10.498, 7.319], [7.851, 1.983, 6.348], [4.189, 2.255, 10.025], [5.305, 10.638, 3.778], [0.378, 5.565, 10.171], [7.232, 9.271, 8.958], [0.298, 10.82, 2.728], [10.033, 9.258, 4.543]], "Ba": [[5.558, 3.512, 4.274], [4.438, 7.03, 8.694], [8.075, 5.034, 8.521], [0.245, 2.194, 5.032]], "N": [[9.131, 5.566, 2.827], [0.717, 9.013, 3.51], [4.174, 0.89, 4.734], [4.66, 6.612, 5.969], [8.816, 9.012, 0.065], [10.45, 8.575, 6.227], [5.839, 9.476, 7.796], [1.977, 7.392, 5.476], [1.912, 6.632, 10.159], [0.482, 6.782, 1.662], [5.74, 9.19, 4.924], [8.461, 8.032, 8.429], [1.788, 10.391, 5.532], [1.885, 0.818, 2.985], [4.575, 0.564, 2.03], [2.788, 5.252, 1.507], [6.393, 0.757, 6.308], [0.675, 4.366, 3.246], [6.866, 6.443, 4.055], [0.288, 9.903, 1.083], [6.912, 0.608, 3.286], [2.747, 2.159, 0.338], [3.39, 3.126, 2.588], [9.863, 10.96, 3.933], [10.057, 0.864, 10.213], [2.419, 4.877, 6.852], [4.787, 3.8, 10.862], [7.088, 7.555, 1.755]], "O": [[7.531, 4.567, 0.105], [7.4, 3.697, 6.401], [3.853, 0.173, 7.352], [10.731, 4.497, 0.614], [9.876, 6.49, 10.022], [8.541, 6.6, 6.273], [3.304, 9.54, 3.777], [10.693, 9.127, 9.57], [4.346, 2.738, 6.6], [6.801, 10.449, 0.913], [3.158, 5.078, 4.31], [8.537, 2.23, 4.69], [10.551, 4.397, 6.354], [0.458, 6.534, 7.635], [8.25, 2.596, 9.456], [0.455, 4.295, 8.866], [3.187, 3.113, 8.872], [7.832, 10.874, 9.059], [9.025, 8.255, 3.575], [4.67, 7.254, 3.228], [1.879, 8.747, 7.757], [6.363, 8.43, 10.278], [5.084, 0.894, 9.471], [8.057, 9.381, 6.186], [5.786, 4.986, 2.007], [9.202, 1.435, 7.382], [1.695, 2.244, 7.107], [2.371, 8.237, 1.301], [3.879, 9.47, 9.528], [1.669, 0.107, 8.907], [6.654, 2.39, 1.229], [9.239, 1.744, 2.2]], "Si": [[0.894, 7.844, 6.786], [5.955, 6.535, 2.544], [6.51, 9.929, 6.271], [4.74, 1.145, 6.278], [7.203, 8.868, 0.646], [2.021, 8.87, 4.599], [10.089, 10.202, 10.8], [8.571, 1.026, 3.505], [2.056, 6.626, 0.861], [9.465, 8.006, 9.76], [8.821, 1.154, 8.971], [3.107, 6.046, 5.642], [2.759, 0.118, 4.29], [6.229, 0.798, 1.731], [0.783, 8.428, 1.938], [4.768, 10.482, 8.668], [0.718, 4.954, 7.35], [10.685, 5.298, 2.184], [2.938, 3.27, 7.285], [2.322, 4.467, 3.036], [3.132, 1.501, 1.975], [3.425, 3.759, 0.949], [5.488, 7.478, 4.75], [8.238, 7.01, 3.021], [8.91, 8.085, 6.795], [6.215, 3.969, 0.746]], "Y": [[8.795, 4.885, 5.068], [9.034, 2.942, 0.511], [1.891, 9.103, 10.1], [1.115, 2.031, 9.444]]}}, "run_times": ["melt and quench on the learned potential PET-MAD-S 1.6 (with VASP's single points, to correct its pressure), 6 runs (97 to 102 atoms): 5,155 to 8,847 s each on 4 vCPUs (AMD EPYC).", "r²SCAN+rVV10 relaxation in VASP, 6 runs (97 to 102 atoms): 257 to 3,321 s each on 16 vCPUs (AMD EPYC, Intel Xeon).", "r²SCAN response to a field in VASP, 4 runs (97 to 102 atoms): 1,005 to 1,942 s each on 16 vCPUs (AMD EPYC).", "r²SCAN+rVV10 force constants in VASP, 4 runs (97 to 102 atoms): 368 to 614 s each on 16 vCPUs (AMD EPYC).", "r²SCAN+rVV10 elastic constants in VASP, 6 runs (97 to 102 atoms): 789 to 1,074 s each on 16 vCPUs (AMD EPYC).", "HSE06 levels in VASP, 4 runs (97 to 102 atoms): 121 to 178 s each on 16 vCPUs (AMD EPYC, Intel Xeon).", "r²SCAN optical spectrum in VASP, 4 runs (97 to 102 atoms): 350 to 1,069 s each on 16 vCPUs (AMD EPYC, Intel Xeon)."]}